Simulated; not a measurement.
{"material": "amorphous Ge₀.₇Ta₀.₃O₂.₁₅ on Ge", "family": "amorphous insulators on silicon, germanium and other cubic channels", "design": {"channel": "Ge", "host": "Ge", "guest": "Ta", "share": 0.3, "nitrogen": 0}, "what": "one periodic stack of amorphous Ge₀.₇Ta₀.₃O₂.₁₅ and Ge(001), with two interfaces", "formula": "Ta12Ge116O102", "method": "A stack is periodic, with two abrupt interfaces on Ge(001), and has no native oxide, interlayer, hydrogen or fixed charge. The insulator has just enough extra anions to take the electrons of the faces' cut bonds. The insulator was melted and quenched between the faces by the learned potential PET-MAD, with every mass set to 25 u, under restraints that keep the channel whole, its back bonds free of anions, the anions apart and the film unpolarised. Then r²SCAN relaxed it for up to about eight steps at one k-point, with the channel's inner planes held, and lined up the two sides by the potentials at their atoms. The insulator's edges are medians over 6 cells of the glass alone, which PET-MAD quenched and r²SCAN relaxed. They are from PBE0 with 1/ε∞ of exact exchange, in one snapshot of PET-MAD's zero-point and 300 K vibrations. The channel's edges are HSE06's at r²SCAN's lattice, with the valence edge raised as spin–orbit coupling raises r²SCAN's. The code is our DFT code, but for the channel's lattice and spin–orbit shift and the glass's ε∞, which are VASP's.", "check_against_measurements": {"summary": "This method failed its check, against internal photoemission from one group on 12 channels and photoemission from seven groups on silicon. Between channels, a change in the insulator's conduction edge over the channel's valence edge was 0.68 eV off (root mean square), where 0.5 was allowed and predicting no change gives 0.70. A change of insulator was 0.69 eV off for electrons, against 0.64, and 0.87 for holes, against 0.92. Without silica, both were about twice as far off as predicting no change. Against internal photoemission, the conduction edges of insulators other than silica lay 0.5 eV too low on silicon, on average, and 0.5 eV too high on germanium. Barriers for holes were 0.7 eV too high on average, and Al₂O₃'s and HfO₂'s on silicon 0.9 to 2.3 eV too high. Nine of the alloy channels weren't compared, SiGe among them. The channel's gap, which the barrier for electrons subtracts, is unchecked, as are the density, the permittivity and the bonds.", "properties": {}}, "caveats": ["The potential feels no long-range field, and it sets where the ions near the interface end up, and so the interface's dipole. Melting eight pairs again in r²SCAN moved their mean barriers by up to 0.7 eV, and the standard errors leave that out.", "A stack has a gap if r²SCAN gives it over 0.3 eV at its one k-point. The others are averaged in, and the mean is unsound if they are the majority.", "By our own rule, a cell is partly crystallised if its cations' strongest Bragg peak is over half a perfect crystal's. Glassy ones have 0.15 to 0.4 of it, and some lie between.", "The hybrid's gaps of these glasses can miss those of real films by about 2 eV either way. Silica's is 9.9 eV against a measured 8.9 (Afanas'ev and Stesmans, 2000)."], "this_stack": {"electron_barrier_ev": 2.142, "hole_barrier_ev": 4.069, "r2scan_gap_at_one_k_point_ev": 0.808}, "mean_of_all_stacks": {"electron_barrier_ev": 1.732, "hole_barrier_ev": 4.478, "percent_with_a_gap": 80.0}, "partly_crystallised": false, "strongest_bragg_peak_of_the_cations": 0.303, "mean_atom_of_the_channel_faces": {"bonds_to_insulator_anions": 2.0, "bonds_to_insulator_cations": 0.0, "bonds_along_the_face": 0.0, "share_with_under_four_bonds": 0.0}, "largest_force_left_ev_angstrom": 0.056, "quench_ps": 14.7, "structure_from_learned_potential": {"lattice_angstrom": [[11.361, 0.0, 0.0], [0.0, 11.361, 0.0], [0.0, 0.0, 32.85]], "sites_fractional": [["Ge", 0.9899, 0.9856, 0.4247], ["Ge", 0.2742, 0.3007, 0.4393], ["Ge", 0.9959, 0.5394, 0.447], ["Ge", 0.2707, 0.7783, 0.4317], ["Ge", 0.4867, 0.9881, 0.4363], ["Ge", 0.7294, 0.2744, 0.4282], ["Ge", 0.4875, 0.5085, 0.4269], ["Ge", 0.7717, 0.7845, 0.431], ["Ge", 0.1204, 0.4014, 0.3969], ["Ge", 0.3704, 0.1353, 0.3961], ["Ge", 0.1244, 0.8689, 0.3851], ["Ge", 0.3698, 0.6381, 0.3864], ["Ge", 0.6182, 0.3924, 0.3825], ["Ge", 0.8709, 0.1386, 0.3915], ["Ge", 0.624, 0.8877, 0.3896], ["Ge", 0.8692, 0.625, 0.391], ["Ge", 0.0055, 0.2612, 0.3501], ["Ge", 0.2521, 0.0058, 0.3479], ["Ge", 0.9974, 0.7423, 0.3456], ["Ge", 0.2481, 0.5034, 0.3469], ["Ge", 0.4959, 0.2487, 0.3471], ["Ge", 0.7533, 0.0079, 0.3467], ["Ge", 0.5048, 0.7556, 0.3462], ["Ge", 0.7534, 0.5068, 0.344], ["Ge", 0.125, 0.125, 0.3026], ["Ge", 0.375, 0.375, 0.3026], ["Ge", 0.125, 0.625, 0.3026], ["Ge", 0.375, 0.875, 0.3026], ["Ge", 0.625, 0.125, 0.3026], ["Ge", 0.875, 0.375, 0.3026], ["Ge", 0.625, 0.625, 0.3026], ["Ge", 0.875, 0.875, 0.3026], ["Ge", 0.0, 0.0, 0.2594], ["Ge", 0.25, 0.25, 0.2594], ["Ge", 0.0, 0.5, 0.2594], ["Ge", 0.25, 0.75, 0.2594], ["Ge", 0.5, 0.0, 0.2594], ["Ge", 0.75, 0.25, 0.2594], ["Ge", 0.5, 0.5, 0.2594], ["Ge", 0.75, 0.75, 0.2594], ["Ge", 0.125, 0.375, 0.2161], ["Ge", 0.375, 0.125, 0.2161], ["Ge", 0.125, 0.875, 0.2161], ["Ge", 0.375, 0.625, 0.2161], ["Ge", 0.625, 0.375, 0.2161], ["Ge", 0.875, 0.125, 0.2161], ["Ge", 0.625, 0.875, 0.2161], ["Ge", 0.875, 0.625, 0.2161], ["Ge", 0.0, 0.25, 0.1729], ["Ge", 0.25, 0.0, 0.1729], ["Ge", 0.0, 0.75, 0.1729], ["Ge", 0.25, 0.5, 0.1729], ["Ge", 0.5, 0.25, 0.1729], ["Ge", 0.75, 0.0, 0.1729], ["Ge", 0.5, 0.75, 0.1729], ["Ge", 0.75, 0.5, 0.1729], ["Ge", 0.125, 0.125, 0.1297], ["Ge", 0.375, 0.375, 0.1297], ["Ge", 0.125, 0.625, 0.1297], ["Ge", 0.375, 0.875, 0.1297], ["Ge", 0.625, 0.125, 0.1297], ["Ge", 0.875, 0.375, 0.1297], ["Ge", 0.625, 0.625, 0.1297], ["Ge", 0.875, 0.875, 0.1297], ["Ge", 0.9954, 0.9983, 0.0869], ["Ge", 0.2596, 0.2476, 0.0829], ["Ge", 0.0068, 0.4916, 0.0844], ["Ge", 0.2482, 0.7532, 0.086], ["Ge", 0.5011, 0.0023, 0.0839], ["Ge", 0.7503, 0.2523, 0.0867], ["Ge", 0.4939, 0.5068, 0.0884], ["Ge", 0.7574, 0.7468, 0.0874], ["Ge", 0.136, 0.3694, 0.0377], ["Ge", 0.3921, 0.1334, 0.0349], ["Ge", 0.1153, 0.8698, 0.0435], ["Ge", 0.375, 0.6298, 0.0438], ["Ge", 0.626, 0.3908, 0.0485], ["Ge", 0.8721, 0.1222, 0.0438], ["Ge", 0.6307, 0.8704, 0.0457], ["Ge", 0.8934, 0.6317, 0.044], ["Ge", 0.0224, 0.2145, 0.9995], ["Ge", 0.2285, 0.0141, 0.0057], ["Ge", 0.0443, 0.7085, 0.9949], ["Ge", 0.2655, 0.507, 0.9962], ["Ge", 0.5523, 0.268, 0.9931], ["Ge", 0.7607, 0.9809, 0.0011], ["Ge", 0.5173, 0.7381, 0.001], ["Ge", 0.7329, 0.539, 0.0086], ["O", 0.2232, 0.1151, 0.7934], ["O", 0.8258, 0.8544, 0.5533], ["O", 0.9318, 0.2598, 0.9574], ["O", 0.091, 0.3238, 0.5622], ["O", 0.1319, 0.085, 0.5986], ["O", 0.3854, 0.8745, 0.4477], ["Ge", 0.4872, 0.3318, 0.6793], ["Ge", 0.7518, 0.4365, 0.675], ["Ge", 0.9518, 0.2737, 0.7105], ["O", 0.7818, 0.3212, 0.8894], ["O", 0.8617, 0.0177, 0.7702], ["O", 0.5917, 0.4322, 0.6995], ["O", 0.8801, 0.8958, 0.4512], ["Ge", 0.5964, 0.1503, 0.5007], ["O", 0.685, 0.8533, 0.7905], ["O", 0.4262, 0.1031, 0.8448], ["O", 0.9921, 0.6869, 0.4641], ["Ge", 0.6805, 0.9893, 0.9076], ["O", 0.7061, 0.2155, 0.9862], ["Ge", 0.3862, 0.8553, 0.7375], ["O", 0.405, 0.0408, 0.9262], ["O", 0.5548, 0.3505, 0.8631], ["Ge", 0.8511, 0.8551, 0.6057], ["O", 0.3889, 0.4043, 0.448], ["O", 0.462, 0.147, 0.7639], ["Ge", 0.8689, 0.1557, 0.7939], ["O", 0.5221, 0.1815, 0.6813], ["O", 0.795, 0.4688, 0.9646], ["O", 0.6569, 0.9915, 0.9609], ["O", 0.6539, 0.0237, 0.7235], ["O", 0.0365, 0.8712, 0.5154], ["O", 0.6402, 0.1321, 0.8946], ["O", 0.9895, 0.1489, 0.8272], ["O", 0.2844, 0.8931, 0.9764], ["O", 0.7411, 0.5805, 0.7053], ["O", 0.386, 0.9166, 0.7868], ["Ge", 0.6665, 0.6354, 0.6204], ["O", 0.1198, 0.6916, 0.8663], ["Ge", 0.2851, 0.7915, 0.5252], ["O", 0.1015, 0.277, 0.7231], ["O", 0.8611, 0.3959, 0.5504], ["O", 0.4051, 0.5623, 0.7262], ["Ge", 0.7525, 0.3565, 0.5168], ["O", 0.5982, 0.2149, 0.4515], ["Ge", 0.2638, 0.612, 0.7396], ["O", 0.6396, 0.1538, 0.6049], ["O", 0.3932, 0.07, 0.6109], ["O", 0.5383, 0.5909, 0.4691], ["O", 0.0102, 0.4622, 0.4918], ["O", 0.2644, 0.7652, 0.7298], ["Ge", 0.1472, 0.7964, 0.6155], ["O", 0.73, 0.2007, 0.5211], ["O", 0.6157, 0.6107, 0.7722], ["O", 0.9671, 0.6529, 0.6912], ["O", 0.4937, 0.1987, 0.5365], ["O", 0.7334, 0.2864, 0.6624], ["Ta", 0.7964, 0.1519, 0.6337], ["O", 0.878, 0.2664, 0.757], ["O", 0.2434, 0.2861, 0.4925], ["Ge", 0.3699, 0.0684, 0.7969], ["Ge", 0.121, 0.9956, 0.5074], ["O", 0.1065, 0.4417, 0.8459], ["Ge", 0.1251, 0.0784, 0.8332], ["O", 0.8278, 0.9544, 0.8986], ["O", 0.2328, 0.9032, 0.6406], ["O", 0.1299, 0.1141, 0.98], ["Ge", 0.6695, 0.2491, 0.8608], ["O", 0.2486, 0.5928, 0.7917], ["O", 0.2641, 0.9501, 0.5214], ["Ta", 0.7788, 0.316, 0.9461], ["Ta", 0.2037, 0.5582, 0.8457], ["O", 0.8027, 0.8294, 0.714], ["Ge", 0.7492, 0.931, 0.7499], ["Ge", 0.2104, 0.2947, 0.6856], ["Ta", 0.5565, 0.6168, 0.7167], ["O", 0.7963, 0.3682, 0.4648], ["O", 0.7352, 0.4987, 0.6267], ["O", 0.4842, 0.7857, 0.9483], ["Ge", 0.511, 0.0783, 0.7195], ["O", 0.1439, 0.3901, 0.6509], ["O", 0.5512, 0.5722, 0.9068], ["Ta", 0.2584, 0.3741, 0.5415], ["O", 0.3703, 0.2755, 0.9081], ["Ge", 0.0427, 0.1817, 0.5722], ["Ta", 0.5191, 0.5776, 0.5271], ["Ta", 0.4829, 0.2002, 0.5944], ["Ta", 0.4552, 0.4247, 0.9065], ["Ge", 0.2495, 0.0533, 0.631], ["O", 0.4898, 0.3422, 0.626], ["O", 0.6068, 0.6398, 0.5717], ["O", 0.7545, 0.7364, 0.4817], ["O", 0.9915, 0.5218, 0.6107], ["O", 0.4208, 0.7201, 0.5298], ["O", 0.9016, 0.1941, 0.5934], ["O", 0.5822, 0.3496, 0.9463], ["O", 0.9338, 0.642, 0.5421], ["O", 0.111, 0.0344, 0.4555], ["O", 0.3411, 0.5031, 0.8736], ["O", 0.0372, 0.1136, 0.5251], ["O", 0.2932, 0.839, 0.8912], ["O", 0.8037, 0.9858, 0.6293], ["O", 0.5878, 0.8784, 0.8865], ["Ge", 0.3453, 0.1372, 0.8888], ["O", 0.624, 0.6311, 0.9864], ["O", 0.5544, 0.0081, 0.4856], ["O", 0.7014, 0.6799, 0.8495], ["O", 0.2262, 0.7284, 0.4801], ["O", 0.1216, 0.9235, 0.8331], ["O", 0.5141, 0.7747, 0.7278], ["O", 0.0448, 0.9017, 0.9127], ["O", 0.5596, 0.6486, 0.6587], ["O", 0.7633, 0.7482, 0.9284], ["O", 0.7731, 0.7427, 0.6292], ["O", 0.1939, 0.1182, 0.8796], ["O", 0.3481, 0.349, 0.7014], ["Ta", 0.0006, 0.4909, 0.5535], ["O", 0.0017, 0.8436, 0.6158], ["O", 0.8866, 0.9087, 0.9815], ["Ge", 0.8507, 0.6839, 0.7219], ["O", 0.4038, 0.9755, 0.7044], ["O", 0.1602, 0.5334, 0.7137], ["Ge", 0.1406, 0.84, 0.8777], ["O", 0.1699, 0.5148, 0.5496], ["O", 0.1627, 0.6644, 0.6428], ["O", 0.3966, 0.4728, 0.5371], ["O", 0.9103, 0.4159, 0.6893], ["O", 0.9144, 0.1583, 0.6775], ["O", 0.8544, 0.6704, 0.7757], ["Ge", 0.7142, 0.7022, 0.7972], ["Ge", 0.372, 0.8911, 0.9327], ["O", 0.2404, 0.1487, 0.6718], ["O", 0.1581, 0.6098, 0.9789], ["O", 0.9748, 0.7147, 0.948], ["Ge", 0.9041, 0.8485, 0.9312], ["O", 0.2016, 0.7575, 0.568], ["O", 0.3642, 0.465, 0.9574], ["Ta", 0.0672, 0.5423, 0.6629], ["Ta", 0.6315, 0.7172, 0.8994], ["Ta", 0.9048, 0.7722, 0.5087], ["O", 0.7325, 0.1915, 0.8168], ["O", 0.3186, 0.2769, 0.5805], ["O", 0.6289, 0.4428, 0.5252]]}, "structure_after_r2scan": {"lattice_angstrom": [[11.361, 0.0, 0.0], [0.0, 11.361, 0.0], [0.0, 0.0, 32.85]], "sites_fractional": [["Ge", 0.9901, 0.9791, 0.4241], ["Ge", 0.276, 0.2925, 0.4366], ["Ge", 0.9952, 0.5264, 0.4436], ["Ge", 0.2692, 0.7724, 0.4299], ["Ge", 0.4848, 0.9797, 0.4337], ["Ge", 0.7297, 0.2668, 0.4266], ["Ge", 0.4871, 0.5001, 0.4252], ["Ge", 0.7712, 0.7784, 0.429], ["Ge", 0.1236, 0.3961, 0.3961], ["Ge", 0.3713, 0.1303, 0.3957], ["Ge", 0.1235, 0.8652, 0.3841], ["Ge", 0.3719, 0.6339, 0.386], ["Ge", 0.6195, 0.3869, 0.3819], ["Ge", 0.8725, 0.1338, 0.3918], ["Ge", 0.6245, 0.8833, 0.3886], ["Ge", 0.8679, 0.6195, 0.3908], ["Ge", 0.0043, 0.259, 0.3493], ["Ge", 0.2512, 0.0036, 0.3471], ["Ge", 0.9953, 0.7389, 0.3448], ["Ge", 0.2485, 0.5016, 0.3459], ["Ge", 0.4946, 0.246, 0.3462], ["Ge", 0.7534, 0.0059, 0.3461], ["Ge", 0.5041, 0.7535, 0.345], ["Ge", 0.7516, 0.5049, 0.343], ["Ge", 0.125, 0.125, 0.3026], ["Ge", 0.375, 0.375, 0.3026], ["Ge", 0.125, 0.625, 0.3026], ["Ge", 0.375, 0.875, 0.3026], ["Ge", 0.625, 0.125, 0.3026], ["Ge", 0.875, 0.375, 0.3026], ["Ge", 0.625, 0.625, 0.3026], ["Ge", 0.875, 0.875, 0.3026], ["Ge", 0.0, 0.0, 0.2594], ["Ge", 0.25, 0.25, 0.2594], ["Ge", 0.0, 0.5, 0.2594], ["Ge", 0.25, 0.75, 0.2594], ["Ge", 0.5, 0.0, 0.2594], ["Ge", 0.75, 0.25, 0.2594], ["Ge", 0.5, 0.5, 0.2594], ["Ge", 0.75, 0.75, 0.2594], ["Ge", 0.125, 0.375, 0.2161], ["Ge", 0.375, 0.125, 0.2161], ["Ge", 0.125, 0.875, 0.2161], ["Ge", 0.375, 0.625, 0.2161], ["Ge", 0.625, 0.375, 0.2161], ["Ge", 0.875, 0.125, 0.2161], ["Ge", 0.625, 0.875, 0.2161], ["Ge", 0.875, 0.625, 0.2161], ["Ge", 0.0, 0.25, 0.1729], ["Ge", 0.25, 0.0, 0.1729], ["Ge", 0.0, 0.75, 0.1729], ["Ge", 0.25, 0.5, 0.1729], ["Ge", 0.5, 0.25, 0.1729], ["Ge", 0.75, 0.0, 0.1729], ["Ge", 0.5, 0.75, 0.1729], ["Ge", 0.75, 0.5, 0.1729], ["Ge", 0.125, 0.125, 0.1297], ["Ge", 0.375, 0.375, 0.1297], ["Ge", 0.125, 0.625, 0.1297], ["Ge", 0.375, 0.875, 0.1297], ["Ge", 0.625, 0.125, 0.1297], ["Ge", 0.875, 0.375, 0.1297], ["Ge", 0.625, 0.625, 0.1297], ["Ge", 0.875, 0.875, 0.1297], ["Ge", 0.9954, 0.9961, 0.0874], ["Ge", 0.2584, 0.2472, 0.0833], ["Ge", 0.0051, 0.4912, 0.0851], ["Ge", 0.249, 0.7509, 0.0864], ["Ge", 0.5005, 0.0009, 0.0847], ["Ge", 0.7514, 0.2505, 0.0865], ["Ge", 0.4953, 0.5048, 0.0887], ["Ge", 0.7555, 0.7471, 0.0869], ["Ge", 0.1313, 0.3665, 0.0384], ["Ge", 0.3867, 0.1263, 0.0353], ["Ge", 0.1136, 0.8661, 0.0444], ["Ge", 0.3724, 0.6229, 0.0438], ["Ge", 0.6251, 0.3877, 0.048], ["Ge", 0.8674, 0.1138, 0.0436], ["Ge", 0.6253, 0.8688, 0.0447], ["Ge", 0.8879, 0.6264, 0.0435], ["Ge", 0.0175, 0.2105, 0.0022], ["Ge", 0.2211, 0.0107, 0.0056], ["Ge", 0.0406, 0.7059, 0.9966], ["Ge", 0.2592, 0.5011, 0.9972], ["Ge", 0.5463, 0.2586, 0.9957], ["Ge", 0.7539, 0.9758, 0.999], ["Ge", 0.5108, 0.7331, 0.0019], ["Ge", 0.7265, 0.5355, 0.0067], ["O", 0.2055, 0.0953, 0.7904], ["O", 0.8276, 0.8374, 0.5519], ["O", 0.9251, 0.2599, 0.9608], ["O", 0.0913, 0.3072, 0.56], ["O", 0.1342, 0.0661, 0.5944], ["O", 0.383, 0.8686, 0.4465], ["Ge", 0.4831, 0.3123, 0.6771], ["Ge", 0.7469, 0.4181, 0.6727], ["Ge", 0.9468, 0.2545, 0.7088], ["O", 0.7696, 0.2823, 0.8926], ["O", 0.847, 0.9989, 0.7708], ["O", 0.5871, 0.4138, 0.6968], ["O", 0.8813, 0.8864, 0.4497], ["Ge", 0.5962, 0.1397, 0.4977], ["O", 0.6771, 0.8278, 0.7905], ["O", 0.4078, 0.0843, 0.8413], ["O", 0.9924, 0.6736, 0.4622], ["Ge", 0.6665, 0.9674, 0.9058], ["O", 0.6977, 0.2004, 0.9863], ["Ge", 0.3773, 0.8364, 0.7335], ["O", 0.3937, 0.0192, 0.9231], ["O", 0.5466, 0.3323, 0.8642], ["Ge", 0.8523, 0.8373, 0.604], ["O", 0.3875, 0.3979, 0.4465], ["O", 0.4439, 0.129, 0.7606], ["Ge", 0.8571, 0.1388, 0.793], ["O", 0.5213, 0.1628, 0.6801], ["O", 0.779, 0.4639, 0.9614], ["O", 0.6463, 0.9796, 0.9588], ["O", 0.6412, 0.001, 0.7242], ["O", 0.0373, 0.8558, 0.5135], ["O", 0.6119, 0.0963, 0.8849], ["O", 0.9761, 0.1263, 0.8268], ["O", 0.2588, 0.8879, 0.9739], ["O", 0.7359, 0.5623, 0.7028], ["O", 0.3731, 0.8986, 0.7826], ["Ge", 0.6679, 0.6199, 0.618], ["O", 0.1119, 0.6681, 0.8612], ["Ge", 0.2827, 0.7749, 0.524], ["O", 0.0967, 0.2568, 0.7209], ["O", 0.8627, 0.3784, 0.5487], ["O", 0.3989, 0.543, 0.7195], ["Ge", 0.7527, 0.3429, 0.515], ["O", 0.5966, 0.2103, 0.4497], ["Ge", 0.2598, 0.5926, 0.7358], ["O", 0.6376, 0.1357, 0.6023], ["O", 0.3928, 0.0522, 0.609], ["O", 0.5398, 0.5785, 0.4685], ["O", 0.0094, 0.4497, 0.4892], ["O", 0.2568, 0.7453, 0.725], ["Ge", 0.1461, 0.7771, 0.6139], ["O", 0.7305, 0.187, 0.5184], ["O", 0.6073, 0.5897, 0.7689], ["O", 0.9623, 0.6342, 0.6899], ["O", 0.4925, 0.1849, 0.5338], ["O", 0.7294, 0.2688, 0.6596], ["Ta", 0.794, 0.1336, 0.6313], ["O", 0.8726, 0.2457, 0.7551], ["O", 0.2456, 0.2728, 0.49], ["Ge", 0.3525, 0.0495, 0.7936], ["Ge", 0.1216, 0.9808, 0.5064], ["O", 0.1027, 0.4233, 0.835], ["Ge", 0.1125, 0.0566, 0.8315], ["O", 0.8144, 0.9375, 0.8969], ["O", 0.2334, 0.8844, 0.6378], ["O", 0.1227, 0.1116, 0.9806], ["Ge", 0.656, 0.2259, 0.8608], ["O", 0.2592, 0.58, 0.7886], ["O", 0.2629, 0.9338, 0.522], ["Ta", 0.7708, 0.3052, 0.9482], ["Ta", 0.2006, 0.5378, 0.8404], ["O", 0.7943, 0.8095, 0.7139], ["Ge", 0.738, 0.9091, 0.7501], ["Ge", 0.2048, 0.2754, 0.6832], ["Ta", 0.5507, 0.5994, 0.713], ["O", 0.7958, 0.3606, 0.4635], ["O", 0.7327, 0.4815, 0.6245], ["O", 0.4652, 0.7737, 0.9504], ["Ge", 0.5007, 0.059, 0.7176], ["O", 0.138, 0.3709, 0.6487], ["O", 0.5391, 0.5515, 0.9069], ["Ta", 0.2601, 0.3574, 0.5394], ["O", 0.3583, 0.2545, 0.9069], ["Ge", 0.0423, 0.1656, 0.57], ["Ta", 0.519, 0.5631, 0.5257], ["Ta", 0.4807, 0.1828, 0.5916], ["Ta", 0.4412, 0.4049, 0.907], ["Ge", 0.2486, 0.0345, 0.6282], ["O", 0.4883, 0.3234, 0.624], ["O", 0.6097, 0.6282, 0.5694], ["O", 0.7548, 0.7278, 0.4796], ["O", 0.9917, 0.5065, 0.6081], ["O", 0.4182, 0.704, 0.5294], ["O", 0.9021, 0.1764, 0.5921], ["O", 0.5672, 0.3313, 0.9474], ["O", 0.9338, 0.6259, 0.5398], ["O", 0.1156, 0.0196, 0.4547], ["O", 0.3303, 0.4799, 0.8717], ["O", 0.0325, 0.0964, 0.5233], ["O", 0.2802, 0.8136, 0.8909], ["O", 0.8027, 0.9679, 0.6274], ["O", 0.5793, 0.8476, 0.8868], ["Ge", 0.333, 0.1167, 0.8866], ["O", 0.6206, 0.632, 0.9844], ["O", 0.5575, 0.9976, 0.4823], ["O", 0.6906, 0.6482, 0.8473], ["O", 0.2268, 0.7165, 0.478], ["O", 0.1173, 0.9016, 0.8299], ["O", 0.5068, 0.7563, 0.7253], ["O", 0.0293, 0.8812, 0.9063], ["O", 0.5591, 0.6343, 0.6556], ["O", 0.7643, 0.7254, 0.9243], ["O", 0.7754, 0.7248, 0.6281], ["O", 0.1812, 0.0974, 0.8777], ["O", 0.3435, 0.3271, 0.6987], ["Ta", 0.0013, 0.4751, 0.5495], ["O", 0.0017, 0.8269, 0.6158], ["O", 0.8767, 0.901, 0.9784], ["Ge", 0.845, 0.6643, 0.7204], ["O", 0.3965, 0.956, 0.7003], ["O", 0.1546, 0.511, 0.712], ["Ge", 0.1306, 0.8158, 0.8743], ["O", 0.1708, 0.4976, 0.5467], ["O", 0.1603, 0.6464, 0.6422], ["O", 0.3982, 0.456, 0.5359], ["O", 0.9053, 0.3971, 0.6877], ["O", 0.9094, 0.1391, 0.6759], ["O", 0.847, 0.6462, 0.7741], ["Ge", 0.7065, 0.6763, 0.7955], ["Ge", 0.3535, 0.873, 0.9326], ["O", 0.2334, 0.1293, 0.669], ["O", 0.158, 0.6111, 0.9809], ["O", 0.9713, 0.706, 0.9497], ["Ge", 0.8942, 0.8326, 0.9295], ["O", 0.1977, 0.7361, 0.5663], ["O", 0.3506, 0.4504, 0.9569], ["Ta", 0.0614, 0.524, 0.6604], ["Ta", 0.6283, 0.6903, 0.8979], ["Ta", 0.9059, 0.7572, 0.5062], ["O", 0.7244, 0.1876, 0.8151], ["O", 0.3168, 0.2586, 0.5789], ["O", 0.6291, 0.4274, 0.5246]]}, "definitions": "The barrier for holes is the channel's valence edge less the insulator's, and that for electrons is the insulator's conduction edge less the channel's. By our own rule, the glass's valence edge passes over one filled level for every 20 anions, which in oxides usually puts it 0.2 to 0.7 eV under the highest, and with nitrogen can put it further. Its conduction edge passes over up to as many empty levels that are spread over fewer than ten atoms.", "run_times": ["r²SCAN and HSE06 on the channel's crystal in our DFT code (8 atoms): 44 s on 16 vCPUs (Intel Xeon).", "melt, quench and vibrations of the glass with PET-MAD, 6 runs (107 atoms): 1,189 to 2,142 s each on 4 vCPUs (AMD EPYC, Intel Xeon).", "r²SCAN relaxation of the glass in our DFT code, 6 runs (107 atoms): 182 to 937 s each on 16 vCPUs (AMD EPYC, Intel Xeon).", "levels of the glass in our DFT code, once with HSE06 and twice with dielectric-dependent PBE0, 6 runs (107 atoms): 372 to 772 s each on 16 vCPUs (AMD EPYC, Intel Xeon).", "melt and quench of the insulator on the channel with PET-MAD, 10 runs (230 atoms): 1,084 to 1,915 s each on 16 vCPUs (AMD EPYC).", "r²SCAN relaxation of the stack in our DFT code, 10 runs (230 atoms): 247 to 568 s each on 16 vCPUs (Intel Xeon)."]}